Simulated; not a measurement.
{"formula": "SrZnOS", "space_group": "Pca2_1", "property": "relaxed structure and formation energy", "method": {"name": "r²SCAN", "program": "dft", "known_error": "On compounds other than oxides and halides in our tests, it missed measured formation enthalpies by 0.06 eV per atom and volumes by 1.6% on average. Its competing phases and elements may have used any of our builds. Put on one zero, their energies agreed within 0.13 meV per atom in nine of ten, but about one magnetic run in fifty ended in another state."}, "notes": ["A learned potential took the relaxation's first steps, and DFT finished it. No distortion of lower symmetry was looked for, except any that an order of spins or orbitals brings, so the crystal may be unstable against one.", "The hull is built from a list of measured and predicted phases of these elements, in the same method. Most of those were relaxed by a learned potential and then loosely by DFT, which in a few left the potential's cell as it was.", "The gap in r²SCAN is typically 20 to 30% too narrow, by our tests."], "structure": {"cell": {"a": 6.036, "b": 8.904, "c": 5.818}, "sites": [["Sr", "4a", 0.0027, 0.179, 0], ["Zn", "4a", 0.0966, 0.5731, 0.0677], ["O", "4a", 0.1089, 0.5619, 0.4135], ["S", "4a", 0.0013, 0.1667, 0.5012]], "relaxed_in": "r²SCAN", "before_relaxation": {"source": "a calculated one from the Open Quantum Materials Database", "space_group": "Pca2_1", "cell": {"a": 6.046, "b": 8.909, "c": 5.832}, "sites": [["Sr", "4a", 0.0035, 0.1777, 0], ["Zn", "4a", 0.0932, 0.5767, 0.0621], ["O", "4a", 0.1082, 0.5645, 0.4101], ["S", "4a", 0.0023, 0.1633, 0.4999]]}}, "values": {"formation_energy_eV_per_atom": -2.019, "energy_above_hull_meV_per_atom": 35, "cohesive_energy_eV_per_atom": 4.28, "band_gap_eV": 2.63, "gap_is_direct": true, "least_direct_gap_eV": 2.63, "density_g_per_cm3": 4.27, "volume_Å3_per_atom": 19.54, "magnetic_order": "none", "dimensions_of_bonding": 3, "is_polar": true, "nearest_neighbours_Å": {"Zn–O": 1.95, "Zn–S": 2.42, "Sr–O": 2.46}, "neighbours": {"Sr": "1 O at 2.46 Å and 5 S at 2.90 to 3.08 Å [SrOS₅ octahedron, angles 76 to 108°]", "Zn": "3 O (1 at 1.95, 1 at 1.99 and 1 at 2.02 Å) and 1 S at 2.42 Å [ZnO₃S tetrahedron, angles 101 to 117°]", "O": "3 Zn (1 at 1.95, 1 at 1.99 and 1 at 2.02 Å) and 1 Sr at 2.46 Å", "S": "1 Zn at 2.42 Å and 5 Sr at 2.90 to 3.08 Å"}, "shortest_distances_of_other_pairs_Å": {"Zn–Zn": 3.29, "Sr–Zn": 3.32}, "lowest_mixture_of_other_formulas": [{"formula": "ZnO", "space_group": "P6_3mc", "share_of_atoms": 0.5, "formation_energy_eV_per_atom": -1.636, "structure_is_from": "the Materials Project"}, {"formula": "SrS", "space_group": "Fm-3m", "share_of_atoms": 0.5, "formation_energy_eV_per_atom": -2.464, "structure_is_from": "the Materials Project"}], "energy_above_that_mixture_meV_per_atom": 32}, "notes_on_the_results": {"notes": ["Through its 1 O and 5 S, Sr shares edges with 8 Sr and 2 Zn, and corners with 4 Sr (Sr–S–Sr 176°) and 4 Zn. Through its 3 O and 1 S, Zn shares edges with 2 Sr, and corners with 4 Sr and 6 Zn (Zn–O–Zn 113 to 119°).", "The formation energy is relative to fcc Sr (ferromagnetic in r²SCAN, unlike the real metal; the moments lower that metal by about 8 meV per Sr atom), hcp Zn, O₂ molecules and orthorhombic S₈.", "The crystal lies 35 meV per atom above another structure of this formula, one from OQMD in space group P6_3mc. That structure has a formation energy of −2.054 eV per atom and 19.2 Å³ per atom, and is listed with 8 atoms in its primitive cell. On its own mesh of k-points, that structure's gap is 3.1 eV in r²SCAN.", "No moments survive from a start with parallel spins.", "The band gap is direct, at Γ."]}, "run_times": {"relaxation_and_ground_state": ["The learned potential PET-MAD, first guess at the structure, which DFT may not use (16 atoms): 13 s on 4 vCPUs (AMD EPYC).", "r²SCAN single point, 2 runs (16 atoms): 24 s (36 k-points, spin-polarised) and 29 s (120 k-points) on 4 vCPUs (AMD EPYC).", "r²SCAN relaxation (16 atoms, 36 k-points, 5 steps): 24 s on 4 vCPUs (AMD EPYC).", "r²SCAN single point with band energies (16 atoms, 36 k-points, bands at 72 k-points): 13 s on 16 vCPUs (AMD EPYC).", "r²SCAN single point with band energies (16 atoms, 36 k-points, bands at 4 k-points): 12 s on 4 vCPUs (AMD EPYC).", "Together these used 10 vCPU-minutes."]}}